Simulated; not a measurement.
{"formula": "CrNbO4", "space_group": "I-4m2", "property": "Bader charges", "method": {"name": "r²SCAN+U (U = 1 eV on Cr), with Bader's analysis of the density", "program": "our DFT code", "known_error": "In our tests on over 100 crystals, our DFT code's and VASP's mean charges of an element differed by 0.01 e in the median, and by about 0.3 e at most, in perchlorates, where our DFT code's match a calculation with all the electrons."}, "notes": ["A Bader charge is not an oxidation state: in a salt it's usually smaller, and in an alloy it also counts how the atoms share the space.", "Our own script averages the atoms' charges, and gives any maximum of the density on a bond between two like atoms of a non-metal or metalloid to those atoms.", "The remaining notes are on the crystal's structure and ground state.", "In our tests on oxides, the gap in r²SCAN with a U missed measured ones by 0.5 eV on average, and was about as often too wide as too narrow.", "r²SCAN+U can choose the wrong magnetic order, or give one to a crystal that really has none."], "caution": "The crystal's structure or ground state is in some doubt; see the notes after the results.", "values": {"mean_charges_e": {"Cr": 1.91, "Nb": 2.9, "O": -1.2}, "mean_basin_volumes_Å3": {"Cr": 7.9, "Nb": 9.0, "O": 13.8}}, "structure": {"cell": {"a": 3.901, "c": 9.465}, "sites": [["Cr", "2a", 0, 0, 0], ["Nb", "2c", 0, 0.5, 0.25], ["O", "4e", 0, 0, 0.2115], ["O", "4f", 0, 0.5, 0.0417]], "relaxed_in": "r²SCAN+U (U = 1 eV on Cr)", "starting_structure": "a calculated one from the Materials Project"}, "ground_state": {"method": "r²SCAN+U", "program": "our DFT code", "energy_above_hull_meV_per_atom": 66, "magnetic_order": "ferromagnetic"}, "notes_on_the_results": {"notes": ["The remaining notes are on the crystal's structure and ground state.", "The crystal lies 66 meV per atom above another structure of this formula, one from Alexandria in space group C2/m."]}, "run_times": {"this_property": ["Our DFT code, r²SCAN+U single point with Bader charges (6 atoms, 512 k-points, spin-polarised): 46 s on 4 vCPUs (Intel Xeon)."]}}